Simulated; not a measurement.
{"material": "amorphous Hf₄₉Zr₂₉Al₂₂ oxide", "nominal_atomic_percent": {"Al": 7.61, "Hf": 16.96, "O": 65.4, "Zr": 10.03}, "how_its_cells_were_made": "The learned potential PET-MAD-S 1.6 cooled 6 melts of about 100 atoms (starting temperature 4100 to 4500 K) at 91 to 99 K/ps, with its pressure corrected to DFT's, to 45% of their starting temperature, and then to 300 K in a few ps. VASP, in r²SCAN+rVV10 without spin, then relaxed each glass's atoms and volume at 0 K. Springs kept the hot anions from pairing. So fast a quench leaves more disorder than a real glass has, and the composition may really crystallise or unmix.", "cell": "Number 6 of 6. One cell's values scatter about the glass's.", "atoms_in_the_cell": {"Al": 8, "Hf": 17, "O": 66, "Zr": 10}, "structure": {"method": "A learned potential's quench, last relaxed in r²SCAN+rVV10 by our DFT code.", "cubic_cell_side_angstrom": 10.639, "positions_angstrom": {"Al": [[2.13, 4.19, 10.44], [2.9, 7.45, 7.61], [6.02, 8.79, 4.88], [10.1, 7.95, 9.56], [5.92, 7.54, 8.24], [3.11, 1.41, 0.96], [8.9, 1.3, 1.7], [10.13, 5.78, 0.88]], "Hf": [[4.07, 7.9, 2.82], [9.92, 3.11, 9.41], [9.77, 4.32, 4.28], [0.54, 0.48, 10.35], [5.95, 0.25, 6.96], [3.09, 10.16, 5.95], [6.8, 7.83, 0.86], [6.04, 2.62, 9.79], [2.75, 4.68, 4.72], [5.12, 2.65, 4.89], [1.83, 10.16, 2.97], [8.15, 10.28, 9.56], [0.61, 1.93, 5.77], [6.35, 5.89, 4.24], [2.58, 2.0, 8.28], [7.61, 5.4, 9.12], [8.88, 6.81, 6.24]], "O": [[2.3, 8.47, 1.8], [2.71, 0.46, 10.04], [0.71, 3.14, 7.48], [8.75, 9.65, 7.78], [6.74, 0.98, 8.8], [0.44, 9.4, 9.27], [4.4, 2.71, 8.66], [6.25, 1.66, 3.6], [3.85, 3.43, 3.48], [9.41, 2.81, 5.57], [3.22, 5.93, 3.21], [6.6, 9.85, 0.43], [3.43, 8.51, 9.08], [9.41, 10.6, 0.61], [7.25, 1.81, 1.08], [1.26, 2.38, 9.83], [1.48, 0.61, 7.17], [8.4, 5.63, 0.4], [3.29, 3.14, 6.25], [3.07, 5.67, 0.47], [1.79, 6.71, 8.8], [4.89, 1.23, 0.27], [5.1, 4.73, 5.49], [6.24, 6.79, 9.84], [10.52, 5.6, 5.79], [0.29, 7.24, 0.32], [3.8, 0.45, 2.32], [9.8, 5.09, 2.44], [7.94, 3.44, 9.83], [2.52, 5.77, 6.45], [7.46, 7.66, 4.86], [5.78, 9.23, 3.1], [5.89, 4.1, 0.56], [10.12, 7.29, 7.89], [6.13, 9.26, 8.52], [5.64, 6.53, 2.18], [1.08, 3.59, 4.47], [1.84, 0.69, 4.66], [6.12, 4.33, 8.36], [9.89, 0.39, 5.6], [4.04, 0.3, 7.89], [1.95, 8.65, 6.73], [8.77, 2.7, 3.14], [6.71, 2.1, 6.15], [4.95, 9.17, 6.25], [9.69, 2.64, 0.79], [6.41, 4.27, 3.03], [7.16, 10.2, 5.37], [4.99, 7.3, 4.59], [8.27, 0.19, 3.0], [8.45, 8.27, 10.07], [1.39, 0.89, 1.53], [7.31, 6.73, 7.51], [8.24, 7.81, 2.24], [3.12, 3.2, 0.9], [9.68, 1.16, 9.03], [0.43, 4.7, 10.39], [4.54, 8.42, 0.72], [4.51, 6.66, 7.69], [3.14, 9.13, 4.18], [4.53, 0.9, 5.51], [0.05, 9.39, 3.11], [9.86, 8.36, 5.46], [2.56, 4.28, 8.7], [8.13, 5.26, 5.01], [9.4, 4.84, 8.26]], "Zr": [[8.1, 1.4, 4.79], [4.61, 10.0, 9.78], [10.55, 9.55, 7.0], [7.85, 3.83, 1.5], [5.85, 0.42, 2.09], [4.29, 4.58, 7.52], [4.41, 4.64, 1.87], [8.9, 8.99, 3.66], [0.77, 5.34, 7.67], [2.48, 7.54, 10.63]]}}, "density": {"method": "The volume that VASP's r²SCAN+rVV10 gave after the learned potential's quench.", "known_error": "It was 4% from the measured density (root mean square) in 45 oxide glasses and dense films.", "g_per_cm3": 7.2}, "thermal_conductivity": {"method": "Calculated by the harmonic theory of Allen and Feldman, in r²SCAN+rVV10 without spin, by our plane-wave PAW DFT code. That relaxed the cell's atoms again at its volume, to 0.003 eV/Å, and found its force constants by perturbation theory, at 500 eV and Γ. They were interpolated to 4×4×4 wavevectors, with the long-ranged forces of the Born charges. A mode's diffusivity sums its couplings to the others by the heat flux, and we gave that sum's delta function a Gaussian's standard deviation of 1.2 meV, which is four spacings of the lower half of the modes. The modes have Bose–Einstein statistics, and the structure is frozen at every temperature. Anharmonicity, the long free paths of sound waves, any electrons' heat and a film's interfaces are left out.", "known_error": "It usually reads low, and it failed its check on films. For about 55 bulk oxide glasses at room temperature, it gave a median 0.8 of the measured value, and 0.65 to 1.1 for eight in ten. About a quarter of those were measured as diffusivities, which we multiplied by our own heat capacities. For 19 oxide and nitride films the median was 0.8 too, but that range was 0.5 to 1.6, and it predicted the changes between one laboratory's films no better than assuming none. In–Zn and In–Ga–Zn oxides read 0.45 to 0.75, and no oxide of Hf or Zr could be checked. Other temperatures are nearly unchecked, and the cold values can be much lower still, as Si₃N₄'s was at 100 K.", "at_300_k_w_per_m_k": 0.878, "along_x_y_and_z_at_300_k_w_per_m_k": [0.937, 0.875, 0.822], "by_temperature_w_per_m_k": {"100 K": 0.39, "150 K": 0.566, "200 K": 0.703, "250 K": 0.804, "300 K": 0.878, "400 K": 0.971, "500 K": 1.02, "600 K": 1.05}}, "dielectric_response": {"method": "Perturbation theory in r²SCAN+rVV10 by our DFT code, on a shifted 2×2×2 mesh, with the ions' part from the harmonic modes at Γ. One soft mode can dominate that part in a cell.", "known_error": "These weren't themselves checked against measurements. In 356 oxide cells both constants were a median 2% above those of a method in VASP, whose static constant erred by about 25% against measured oxides. That one was 1.6 to 1.8 times too high for five of nine films with much La or Zr, and only 0.4 to 0.6 of the four highest measured constants, those of Nb₂O₅, SrTa₂O₆, LaLuO₃ and a bismuth borate.", "electronic_dielectric_constant": 4.22, "static_dielectric_constant": 18.3, "mean_born_charges_e": {"Al": 2.99, "Hf": 4.91, "O": -2.39, "Zr": 5.02}}, "run_times": ["r²SCAN+rVV10 relaxation, perturbation theory with a field and Allen–Feldman sums in our DFT code (101 atoms): 541 s on 16 vCPUs (AMD EPYC)."]}